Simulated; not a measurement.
{"title": "On LaF₃(0001), BBr₃ hands one Br to one La atom, and leaves with one of the surface's halogen atoms", "sort": "barrier of a ligand exchange", "process": "A model of a step in thermal atomic layer etching. Materials and reagents are varied systematically, so this pair needn't be a known or workable etch.", "equation": "F* + BBr₃ → Br* + BFBr₂", "notation": "A star marks what is bound to the surface. Each gas is the one written molecule, though some would condense or form dimers, as those of Al and Ga do strongly.", "surface": "LaF₃(0001). The reacting atom is one of the top La atoms, chosen for its low coordination. It starts with 9 F as neighbours, of which no F is terminal. Only paths that hand the ligand to that atom were searched.", "series": [{"series": "On fluorides and fluorinated surfaces, BBr₃ hands one Br to a metal atom, and leaves with one of the surface's halogen atoms", "what_changes": "the surface", "here": "LaF₃(0001)"}, {"series": "On LaF₃(0001), a reagent hands one Br to one La atom, and leaves with one of the surface's halogen atoms", "what_changes": "the reagent", "here": "BBr₃"}, {"series": "On LaF₃(0001), BL₃ hands one L to one La atom, and leaves with one of the surface's halogen atoms", "what_changes": "the ligand L", "here": "Br"}], "method": {"slab": "The slab was cut from the crystal, at r²SCAN+rVV10's lattice, as a stoichiometric and nonpolar one whose ending the learned potential PET-MAD chose. Both its sides were relaxed in r²SCAN+rVV10 before its lowest atoms were held. For this record DFT relaxed all but the 24 held atoms of the slab's 108 (La₂₇F₈₁), in a periodic cell of 12.39 by 12.39 Å at 60° (1.33 nm²) that is 27.5 Å high.", "dft": "Plane-wave PAW DFT, with a cutoff of 570 eV (around which the plane waves fade out), the Γ point alone, Gaussian smearing of 0.02 eV and a dipole correction. Each gas is one molecule in a box, at the same cutoff. Structures were converged on r²SCAN+rVV10's own forces, to 0.03 eV/Å unless a doubt says otherwise, by our optimiser, in which a learned potential only chooses the next point. Each energy is then a single point with a search for lower electronic states, magnetic ones included. The values in HSE06-D3(BJ), rev-vdW-DF2, RPBE and ωB97M-V are such single points on r²SCAN+rVV10's structures, and not those methods' own minima or saddles. RPBE has no dispersion term, so can put a state that dispersion binds, as it does a large adsorbed molecule, far too high. The values on a finer k-mesh are single points on the same structures.", "search": "Paths were searched with the potential PET-MAD (PET-MAD-S 1.6, learned from r²SCAN without spin), with D3(BJ) added. From 48 choices of reacting atoms it relaxed 253 poses with the bonds half made, tried to climb from 38 of them to saddles, and drove the bonds from 20 other starts, and found 39 paths, repeats included. The choices were of these sorts: B goes to a bridging F of the same La atom; B goes to a bridging F that isn't bonded to that La atom. 4 of the lowest paths were then tried in DFT. The record gives one that runs downhill from the gas if there is one, and otherwise the lowest, preferring those without side reactions. Each saddle has a negative curvature in DFT, and was followed down on both sides. A lower path, or another reaction altogether, may exist. Where a path's products lie above its saddle, it was ranked mostly by their energy in the potential. The chosen path began with the reagent's centre already on the anion, so DFT also sought the way there, by drawing that bond apart. The potential also searched for deeper bound states, from about 30 starts in which the ligand had already passed.", "zero_point_terms": "They are harmonic, from the vibrations of 8 atoms at and around the reacting bonds, with all the others held.", "warnings": "The optimiser's points go through the program's interface for dynamics, which can warn of a trajectory's energy whenever the search jumps to an unrelated structure. A real change of electronic state at a given structure shows against its single point, and is then listed as a doubt."}, "known_errors": ["This sort missed our check against the temperatures at which chlorosilanes begin to exchange Cl for F on fluoride powders, which tests only an order. Over 14 cases, the path's highest point over the free reagent in r²SCAN+rVV10 put 16 of 22 like pairs (73%) in the measured order, where the mark was 75% and chance gives 50%. No other reagent or sort of surface was tested. Si(CH₃)₄, which doesn't react, lay above SiCl₄ on 5 of the 5 fluorides that have both values, where the mark was 5 of 6. No single step's measured barrier was found.", "A search with twice the effort and another seed led DFT to a highest saddle or a product over 0.1 eV lower in 8 of 28 repeated cases (by up to 1.19 eV), and to another sort of outcome in 3. On bare oxides alone, it found a lower one in 4 of 7. A finer k-mesh changed 14 cases' energies by 0.003 eV on average (0.4% of their mean size), and by at most 0.01.", "Molecules and crystals passed our check of the changes between like cases, against measured or tabulated enthalpies, which include the vibrations that these energies lack. r²SCAN+rVV10's mean errors, with their shares of the enthalpies' mean size, were 0.17 eV (5%) for 19 sublimations of halides, 0.10 eV (9%) for 13 gaseous dimers and adducts, 0.31 eV (33%) for 9 gas reactions that each exchange two to four F for Cl (half of it from InF₃ alone) and 0.33 eV (35%) for 4 reactions that form gaseous acetylacetonates. In the first two groups its values mostly lie above the enthalpies. On r²SCAN+rVV10's structures the four shares were 4, 8, 50 and 52% in HSE06-D3(BJ); 11, 10, 39 and 46% in rev-vdW-DF2; 43, 42, 41 and 53% in RPBE; 4, 5, 35 and 24% in ωB97M-V.", "Energies are electronic ones, extrapolated to no smearing, with no zero-point, thermal or entropy terms and no spin–orbit coupling. They hold for this slab and coverage, and the slab's size wasn't varied for this case."], "doubts": ["Some of these results are doubtful; see the notes after them."], "reacting_bonds": {"site_and_mechanism": "B goes to a bridging F that isn't bonded to that La atom", "bonds_to_form": ["Br111–La27", "B109–F97"], "bonds_to_break": ["B109–Br111"], "bonds_free_to_break_or_stay": ["F97–La5", "F97–La22"]}, "outcome": "One saddle was found on the path. This path's largest rise is from the path's end to the products apart. Off this path, a larger rise is the leaving molecule's desorption (with any later settling of the surface), after the exchange, from the most strongly bound state that a separate search found.", "values": [{"quantity": "barrier", "definition": "The energy of the saddle less that of the path's start.", "eV": {"r²SCAN+rVV10": 0.66, "HSE06-D3(BJ)": 0.63, "rev-vdW-DF2": 0.6, "RPBE": 0.32, "ωB97M-V": 0.71, "r²SCAN+rVV10 on a finer k-mesh": 0.66}, "agreement": "The slab's 4 methods with dispersion span 0.11 eV, or 17% of r²SCAN+rVV10's value.", "zero_point_term_to_add_eV": {"r²SCAN+rVV10": -0.01}}, {"quantity": "saddle's energy from the gas", "definition": "The energy of the saddle less that of the reactants apart. It's negative where the saddle lies below the gas's level.", "eV": {"r²SCAN+rVV10": -0.79, "HSE06-D3(BJ)": -0.99, "rev-vdW-DF2": -0.57, "RPBE": 0.24, "ωB97M-V": -0.85, "r²SCAN+rVV10 on a finer k-mesh": -0.79}, "agreement": "The slab's 4 methods with dispersion agree on the sign, and span 0.42 eV, or 53% of r²SCAN+rVV10's value. RPBE, without dispersion, has the opposite sign to r²SCAN+rVV10.", "zero_point_term_to_add_eV": {"r²SCAN+rVV10": 0.03}}, {"quantity": "reverse barrier", "definition": "The energy of the saddle less that of the path's end.", "eV": {"r²SCAN+rVV10": 1.41, "HSE06-D3(BJ)": 1.42, "rev-vdW-DF2": 1.24, "RPBE": 0.92, "ωB97M-V": 1.47, "r²SCAN+rVV10 on a finer k-mesh": 1.42}, "agreement": "The slab's 4 methods with dispersion span 0.23 eV, or 16% of r²SCAN+rVV10's value.", "zero_point_term_to_add_eV": {"r²SCAN+rVV10": -0.03}}, {"quantity": "largest rise", "definition": "Each method's own largest rise from one state to a later one, between the reactants and the products, among the path's states that it calculated. In r²SCAN+rVV10 it's from the path's end to the products apart.", "eV": {"r²SCAN+rVV10": 1.28, "HSE06-D3(BJ)": 1.38, "rev-vdW-DF2": 1.02, "RPBE": 0.32, "ωB97M-V": 1.31, "r²SCAN+rVV10 on a finer k-mesh": 1.28}, "agreement": "The slab's 4 methods with dispersion span 0.36 eV, or 28% of r²SCAN+rVV10's value.", "zero_point_term_to_add_eV": {"r²SCAN+rVV10": -0.03}}, {"quantity": "adsorption energy", "definition": "The energy of the path's start less that of the reactants apart. It's negative where the gas binds. That state is a chemically bound adduct, with B109–F97 formed. Only places near the reacting sites were searched.", "eV": {"r²SCAN+rVV10": -1.45, "HSE06-D3(BJ)": -1.62, "rev-vdW-DF2": -1.17, "RPBE": -0.08, "ωB97M-V": -1.56, "r²SCAN+rVV10 on a finer k-mesh": -1.45}, "agreement": "The slab's 4 methods with dispersion agree on the sign, and span 0.45 eV, or 31% of r²SCAN+rVV10's value. RPBE, without dispersion, has the same sign as r²SCAN+rVV10.", "zero_point_term_to_add_eV": {"r²SCAN+rVV10": 0.04}}, {"quantity": "reaction energy", "definition": "The energy of the products apart less that of the reactants apart. It's negative where the step releases energy. The surface after was relaxed from this path's end, and may not be in its lowest form.", "eV": {"r²SCAN+rVV10": -0.92, "HSE06-D3(BJ)": -1.03, "rev-vdW-DF2": -0.79, "RPBE": -0.58, "ωB97M-V": -1.0, "r²SCAN+rVV10 on a finer k-mesh": -0.92}, "agreement": "The slab's 4 methods with dispersion agree on the sign, and span 0.24 eV, or 26% of r²SCAN+rVV10's value. RPBE, without dispersion, has the same sign as r²SCAN+rVV10.", "zero_point_term_to_add_eV": {"r²SCAN+rVV10": 0.03}}, {"quantity": "reaction energy before anything leaves", "definition": "The energy of the path's end less that of the reactants apart.", "eV": {"r²SCAN+rVV10": -2.2, "HSE06-D3(BJ)": -2.41, "rev-vdW-DF2": -1.81, "RPBE": -0.69, "ωB97M-V": -2.32, "r²SCAN+rVV10 on a finer k-mesh": -2.2}, "agreement": "The slab's 4 methods with dispersion agree on the sign, and span 0.60 eV, or 27% of r²SCAN+rVV10's value. RPBE, without dispersion, has the same sign as r²SCAN+rVV10.", "zero_point_term_to_add_eV": {"r²SCAN+rVV10": 0.06}}, {"quantity": "desorption energy of what leaves", "definition": "The energy of the products apart less that of the path's end. It includes the surface's relaxation afterwards, and no barrier to it was searched for.", "eV": {"r²SCAN+rVV10": 1.28, "HSE06-D3(BJ)": 1.38, "rev-vdW-DF2": 1.02, "RPBE": 0.11, "ωB97M-V": 1.31, "r²SCAN+rVV10 on a finer k-mesh": 1.28}, "agreement": "The slab's 4 methods with dispersion agree on the sign, and span 0.36 eV, or 28% of r²SCAN+rVV10's value. RPBE, without dispersion, has the same sign as r²SCAN+rVV10.", "zero_point_term_to_add_eV": {"r²SCAN+rVV10": -0.03}}, {"quantity": "energy of the deepest bound state that a separate search found", "definition": "From the reactants apart. The potential proposed it, and DFT relaxed it. The way into it wasn't calculated. In it the exchange is done, and the molecule that is to leave is still adsorbed. It has the bonds La5–Br111 3.21, La7–Br110 3.32, La16–F97 2.65, La22–Br111 3.06, La27–Br111 3.24, F92–B109 1.46, F97–B109 1.38, B109–Br110 2.03 and B109–Br112 1.98 Å.", "eV": {"r²SCAN+rVV10": -2.38, "HSE06-D3(BJ)": -2.57, "rev-vdW-DF2": -1.95, "RPBE": -0.77, "ωB97M-V": -2.49, "r²SCAN+rVV10 on a finer k-mesh": -2.38}, "agreement": "The slab's 4 methods with dispersion agree on the sign, and span 0.62 eV, or 26% of r²SCAN+rVV10's value. RPBE, without dispersion, has the same sign as r²SCAN+rVV10."}, {"quantity": "rise from that state", "definition": "The energy of the leaving gas and the surface after the step, less that state's. It is the leaving molecule's desorption (with any later settling of the surface), after the exchange, from the most strongly bound state that a separate search found. It matters only if the molecule reaches that state. The other values count from the path's own states.", "eV": {"r²SCAN+rVV10": 1.46, "HSE06-D3(BJ)": 1.54, "rev-vdW-DF2": 1.16, "RPBE": 0.19, "ωB97M-V": 1.49, "r²SCAN+rVV10 on a finer k-mesh": 1.46}, "agreement": "The slab's 4 methods with dispersion span 0.38 eV, or 26% of r²SCAN+rVV10's value."}], "rate_constants": {"about": "log₁₀ of rates in s⁻¹ over one saddle at one site, by harmonic transition-state theory. Each takes its method's energies, and r²SCAN+rVV10's quantum vibrations of the atoms that the zero-point terms cover, with those under 50 cm⁻¹ raised to that. The spread is that of the methods with dispersion. It isn't the whole error, since tunnelling, other paths, anharmonic motion and the other atoms' entropy are left out. None is given where a barrier is too low for the theory, or from a molecule that the method binds by under 3kT. They haven't been checked against measurements, and aren't rates of growth or etching.", "tables": [{"of": "From the path's start over the saddle. The molecule can desorb instead, so this doesn't rank gases by how readily they react. Another stretch of the step rises by more than this barrier, so the whole step can be slower.", "rates": [{"celsius": 150, "log10_per_second": {"r²SCAN+rVV10": 5.1, "HSE06-D3(BJ)": 5.3, "rev-vdW-DF2": 5.7, "RPBE": null, "ωB97M-V": 4.5}, "spread_in_decades": 1.2}, {"celsius": 250, "log10_per_second": {"r²SCAN+rVV10": 6.6, "HSE06-D3(BJ)": 6.8, "rev-vdW-DF2": 7.1, "RPBE": null, "ωB97M-V": 6.1}, "spread_in_decades": 1.0}, {"celsius": 350, "log10_per_second": {"r²SCAN+rVV10": 7.6, "HSE06-D3(BJ)": 7.8, "rev-vdW-DF2": 8.1, "RPBE": null, "ωB97M-V": 7.2}, "spread_in_decades": 0.9}]}, {"of": "Backwards from the path's end over the saddle. The molecule can desorb instead, so this doesn't rank gases by how readily they react.", "rates": [{"celsius": 150, "log10_per_second": {"r²SCAN+rVV10": -3.3, "HSE06-D3(BJ)": -3.4, "rev-vdW-DF2": -1.2, "RPBE": null, "ωB97M-V": -3.9}, "spread_in_decades": 2.7}, {"celsius": 250, "log10_per_second": {"r²SCAN+rVV10": -0.1, "HSE06-D3(BJ)": -0.2, "rev-vdW-DF2": 1.6, "RPBE": null, "ωB97M-V": -0.6}, "spread_in_decades": 2.2}, {"celsius": 350, "log10_per_second": {"r²SCAN+rVV10": 2.1, "HSE06-D3(BJ)": 2.0, "rev-vdW-DF2": 3.5, "RPBE": null, "ωB97M-V": 1.7}, "spread_in_decades": 1.8}]}]}, "notes": ["Where two minima follow each other on the path, the saddle between them wasn't located. They can differ in conformation or in bonding.", "The potential also found a route to the products apart with no saddle, whose top it puts at -0.8 eV, so the gas may be able to leave without crossing this one.", "The bond B109–F97 is already made at the path's start, so the reagent is chemically bound there. A rough scan in DFT found no higher saddle on the way into that adduct."], "states": {"about": "All of these are r²SCAN+rVV10's, unless a key names another method. An atom's number is its place in the cell, and a bonded neighbour is any atom within about 1.3 times the sum of the covalent radii, which at a saddle can be a mere contact. Energies count from the surface before the step, with any arriving gas far away. An imaginary wavenumber is from DFT's curvature along a direction that the optimiser's model gave, so its size is a lower limit. Stiff vibrations are the harmonic ones above 1300 cm⁻¹, of the atoms around the reacting bonds alone. A slab's gap and edges are those of the whole thin slab at its k-points, surface states and underside included, so they aren't the material's own. Where a molecule has no bound empty level, its LUMO is a state of its box. The dipole is the whole cell's, and is positive where its positive end is on top.", "in_order": [{"state": "the surface before the step", "is": "a minimum", "lengths_Å": {"F97–La5": 2.42, "F97–La22": 2.37}, "bonded_neighbours_Å": {"La5": "9 F at 2.37 to 2.97", "La22": "9 F at 2.37 to 2.97", "La27": "9 F at 2.37 to 2.97", "F97": "La22 2.37, La5 2.42"}, "bader_charges_e": {"La5": 2.39, "La22": 2.39, "La27": 2.39, "F97": -0.79}, "gap_eV": {"r²SCAN+rVV10": 6.93, "HSE06-D3(BJ)": 9.03}, "band_edges_from_the_vacuum_eV": {"r²SCAN+rVV10": {"highest_filled": -8.97, "lowest_empty": -2.04}, "HSE06-D3(BJ)": {"highest_filled": -10.03, "lowest_empty": -1.0}}, "dipole_e_Å": 0.01}, {"state": "the arriving gas", "is": "a molecule of BBr₃", "lengths_Å": {"B109–Br111": 1.9}, "bonded_neighbours_Å": {"B109": "Br112 1.90, Br110 1.90, Br111 1.90", "Br111": "B109 1.90"}, "bader_charges_e": {"B109": 1.73, "Br111": -0.58}, "homo_lumo_gap_eV": {"r²SCAN+rVV10": 4.63, "HSE06-D3(BJ)": 5.41}}, {"state": "the path's start", "is": "a minimum", "energy_eV": -1.45, "lengths_Å": {"Br111–La27": 3.29, "B109–F97": 1.44, "B109–Br111": 2.01, "F97–La5": 2.7, "F97–La22": 2.7}, "bonded_neighbours_Å": {"La5": "9 F at 2.38 to 2.76, Br112 3.51", "La22": "8 F at 2.37 to 2.70, Br110 3.34", "La27": "9 F at 2.39 to 3.07, Br111 3.29", "F97": "B109 1.44, La22 2.70, La5 2.70, La27 3.07", "B109": "F97 1.44, Br112 1.99, Br111 2.01, Br110 2.02", "Br111": "B109 2.01, La27 3.29"}, "bader_charges_e": {"La5": 2.39, "La22": 2.38, "La27": 2.37, "F97": -0.89, "B109": 1.81, "Br111": -0.57, "sum over the atoms from the gas": 0.1}, "gap_eV": {"r²SCAN+rVV10": 4.6, "HSE06-D3(BJ)": 6.41}, "dipole_e_Å": -0.29, "other_bonds_since_the_reactants": "La3–F94, La5–Br112, La14–F96, La15–F99 and La22–Br110 formed"}, {"state": "the saddle", "is": "a saddle", "energy_eV": -0.79, "lengths_Å": {"Br111–La27": 3.11, "B109–F97": 1.34, "B109–Br111": 2.32, "F97–La5": 3.51, "F97–La22": 4.01}, "angles_deg": {"B109–Br111–La27": 153, "Br111–B109–F97": 101, "La5–F97–B109": 132, "La22–F97–B109": 77}, "imaginary_wavenumber_per_cm": 44, "bonded_neighbours_Å": {"La5": "8 F at 2.33 to 2.68", "La22": "8 F at 2.37 to 2.90, Br111 3.26, Br110 3.36", "La27": "8 F at 2.38 to 2.57, Br111 3.11", "F97": "B109 1.34", "B109": "F97 1.34, Br112 1.94, Br110 2.00, Br111 2.32", "Br111": "B109 2.32, La27 3.11, La22 3.26"}, "bader_charges_e": {"La5": 2.39, "La22": 2.35, "La27": 2.36, "F97": -0.88, "B109": 1.89, "Br111": -0.61}, "gap_eV": {"r²SCAN+rVV10": 4.54, "HSE06-D3(BJ)": 6.17}, "dipole_e_Å": -0.47, "other_bonds_since_the_reactants": "La3–F94, La14–F96, La15–F99, La22–F95 and La22–Br110 formed, and La22–F96 parted"}, {"state": "intermediate 1", "is": "a minimum", "energy_eV": -1.24, "lengths_Å": {"Br111–La27": 3.26, "B109–F97": 1.3, "B109–Br111": 3.32, "F97–La5": 5.25, "F97–La22": 4.52}, "other_bonds_since_the_reactants": "La5–Br111 and La22–Br111 formed"}, {"state": "the path's end", "is": "a minimum", "energy_eV": -2.2, "lengths_Å": {"Br111–La27": 3.16, "B109–F97": 1.4, "B109–Br111": 4.21, "F97–La5": 5.22, "F97–La22": 4.86}, "bonded_neighbours_Å": {"La5": "8 F at 2.35 to 2.90, Br111 3.26", "La22": "8 F at 2.38 to 2.68, Br111 3.05", "La27": "8 F at 2.35 to 2.64, Br111 3.16", "F97": "B109 1.40, La3 2.58", "B109": "F97 1.40, F96 1.46, Br112 1.96, Br110 2.04", "Br111": "La22 3.05, La27 3.16, La5 3.26"}, "bader_charges_e": {"La5": 2.37, "La22": 2.35, "La27": 2.36, "F97": -0.86, "B109": 2.08, "Br111": -0.7}, "gap_eV": {"r²SCAN+rVV10": 4.23, "HSE06-D3(BJ)": 5.93}, "dipole_e_Å": -0.65, "other_bonds_since_the_reactants": "La3–F97, La5–Br111, La14–Br110, La22–F95, La22–Br111 and F96–B109 formed"}, {"state": "the surface after the step", "is": "a minimum", "lengths_Å": {"Br111–La27": 3.24}, "bonded_neighbours_Å": {"La5": "8 F at 2.37 to 2.85, Br111 3.23", "La22": "8 F at 2.42 to 2.82, Br111 3.07", "La27": "8 F at 2.40 to 2.66, Br111 3.24", "Br111": "La22 3.07, La5 3.23, La27 3.24"}, "bader_charges_e": {"La5": 2.37, "La22": 2.36, "La27": 2.37, "Br111": -0.71}, "gap_eV": {"r²SCAN+rVV10": 5.41, "HSE06-D3(BJ)": 7.08}, "band_edges_from_the_vacuum_eV": {"r²SCAN+rVV10": {"highest_filled": -7.75, "lowest_empty": -2.34}, "HSE06-D3(BJ)": {"highest_filled": -8.3, "lowest_empty": -1.22}}, "dipole_e_Å": -0.17, "other_bonds_since_the_reactants": "La5–Br111 and La22–Br111 formed"}, {"state": "the leaving gas", "is": "a molecule of BBr₂F", "lengths_Å": {"B109–F97": 1.31}, "stiff_vibrations_per_cm": [1314], "bonded_neighbours_Å": {"F97": "B109 1.31", "B109": "F97 1.31, Br110 1.90, Br112 1.90"}, "bader_charges_e": {"F97": -0.84, "B109": 2.03}, "homo_lumo_gap_eV": {"r²SCAN+rVV10": 5.66, "HSE06-D3(BJ)": 6.46}}]}, "structures": {"about": "Positions in Å of the reacting groups and the atoms that hold them, with the vacuum along +z. The minima and saddles are r²SCAN+rVV10's. The slab is periodic in its plane, so two bonded atoms may be printed a cell apart.", "the path's start": "La3 4.08 9.54 14.53; La5 2.10 6.09 14.47; La14 8.28 9.50 14.50; La22 6.33 6.07 14.50; La27 4.02 2.33 14.51; F96 6.05 8.55 15.54; F97 4.21 5.09 15.84; B109 4.22 4.98 17.28; Br110 5.89 6.00 17.81; Br111 4.37 3.02 17.70; Br112 2.51 5.76 17.94", "the saddle": "La3 4.12 9.60 14.58; La5 2.10 6.16 14.47; La14 8.22 9.53 14.51; La22 6.37 5.86 14.53; La27 3.99 2.35 14.47; F96 6.11 9.15 15.70; F97 3.80 6.76 17.47; B109 4.76 6.09 18.12; Br110 6.61 6.78 17.75; Br111 4.85 4.14 16.85; Br112 4.40 5.55 19.94", "the path's end": "La3 4.03 9.43 14.50; La5 2.11 5.99 14.48; La14 8.41 9.62 14.54; La22 6.35 5.94 14.46; La27 4.04 2.36 14.49; F96 5.67 7.94 16.10; F97 4.72 9.77 16.97; B109 5.59 8.73 17.32; Br110 7.47 9.49 17.60; Br111 4.39 4.78 16.48; Br112 4.96 7.69 18.85", "the deeper bound state": "La5 2.07 5.93 14.48; La7 6.32 -1.04 14.50; La16 4.05 -4.83 14.47; La22 6.30 6.05 14.49; La27 4.06 2.33 14.54; F29 2.19 6.25 12.09; F33 8.15 -2.01 13.24; F36 0.30 4.77 13.23; F56 6.50 8.39 13.25; F57 8.18 5.32 13.14; F59 8.28 7.29 15.08; F60 -0.02 7.22 14.53; F69 5.86 6.00 12.09; F72 4.14 7.00 13.86; F75 4.27 2.07 12.13; F83 3.75 4.46 13.32; F84 1.86 1.38 13.29; F85 4.23 -0.02 13.88; F86 1.93 3.52 15.03; F87 6.19 3.60 14.14; F91 2.47 7.97 15.62; F92 4.18 -1.81 15.79; F95 2.17 -6.17 15.53; F96 5.72 8.11 15.67; F97 4.32 -3.79 16.90; F98 5.98 1.24 15.55; F99 2.59 0.85 15.73; B109 4.31 -2.42 17.11; Br110 6.14 -1.78 17.73; Br111 4.32 4.88 16.51; Br112 2.75 -1.82 18.18"}, "notes_on_the_results": {"doubts": ["DFT also converged a saddle 0.24 eV lower, on a proposed path that it didn't follow. That may belong to only a part of the step or lead to a poorer product, or the barrier may be that much lower."]}, "run_times": ["search for a molecule's low forms with the learned potential OrbMol-v2, 2 runs (4 atoms): 11 to 13 s each on 8 vCPUs (AMD EPYC).", "search for the step's paths with the learned potential PET-MAD and D3(BJ) (112 atoms): 3,928 s on 16 vCPUs (AMD EPYC).", "r²SCAN+rVV10 relaxation, with the learned potential PET-MAD choosing the steps, 13 runs (108 to 112 atoms): 36 to 219 s each on 16 vCPUs (AMD EPYC, Intel Xeon).", "r²SCAN+rVV10 single point, with a search for lower electronic states, 21 runs (108 to 112 atoms): 63 to 470 s each on 16 vCPUs (AMD EPYC, AMD EPYC 9755, Intel Xeon, Intel Xeon 6975P-C, Intel Xeon Platinum 8375C).", "r²SCAN+rVV10 relaxation of a molecule in the DFT code, with the learned potential PET-MAD choosing the steps, 3 runs (4 atoms): 14 to 41 s each on 8 vCPUs (AMD EPYC, Intel Xeon).", "r²SCAN+rVV10 single point of a molecule in the DFT code, with a search for lower electronic states, 9 runs (4 atoms): 17 to 60 s each on 8 vCPUs (AMD EPYC, AMD EPYC 9755, Intel Xeon).", "r²SCAN+rVV10 search for saddles and their ends in the DFT code, with the learned potential PET-MAD choosing the steps, 2 runs (112 atoms): 2,350 to 3,118 s each on 16 vCPUs (AMD EPYC, Intel Xeon).", "rev-vdW-DF2 single point of a molecule in the DFT code, with a search for lower electronic states, 4 runs (4 atoms): 21 to 47 s each on 8 vCPUs (AMD EPYC, Intel Xeon).", "RPBE single point of a molecule in the DFT code, with a search for lower electronic states, 4 runs (4 atoms): 10 to 20 s each on 8 vCPUs (AMD EPYC).", "HSE06-D3(BJ) single point of a molecule in the DFT code, with a search for lower electronic states, 3 runs (4 atoms): 32 to 46 s each on 8 vCPUs (AMD EPYC, Intel Xeon).", "ωB97M-V single point of a molecule in the DFT code, with a search for lower electronic states, 3 runs (4 atoms): 78 to 163 s each on 8 vCPUs (AMD EPYC, Intel Xeon).", "rev-vdW-DF2 single point, with a search for lower electronic states, 4 runs (108 to 112 atoms): 46 to 184 s each on 16 vCPUs (AMD EPYC, Intel Xeon).", "RPBE single point, with a search for lower electronic states, 4 runs (108 to 112 atoms): 44 to 106 s each on 16 vCPUs (AMD EPYC, Intel Xeon).", "HSE06-D3(BJ) single point, with a search for lower electronic states (108 atoms): 15 s on one H200.", "ωB97M-V single point, with a search for lower electronic states, 2 runs (108 atoms): 28 to 36 s each on one H200.", "rev-vdW-DF2 single points on 4 structures in the DFT code, with a search for lower electronic states (112 atoms): 307 s on 16 vCPUs (Intel Xeon 6975P-C).", "RPBE single points on 4 structures in the DFT code, with a search for lower electronic states (112 atoms): 286 s on 16 vCPUs (AMD EPYC 9755).", "HSE06-D3(BJ) single points on 4 structures in the DFT code, with a search for lower electronic states (112 atoms): 64 s on one H100.", "ωB97M-V single points on 4 structures in the DFT code, with a search for lower electronic states (112 atoms): 144 s on one H100.", "r²SCAN+rVV10 single points on 4 structures in the DFT code, with a search for lower electronic states (112 atoms): 1,481 s on 16 vCPUs (AMD EPYC 9755).", "r²SCAN+rVV10 force constants by finite differences in the DFT code, 5 runs (108 to 112 atoms): 623 to 816 s each on 16 vCPUs (AMD EPYC 9755, Intel Xeon, Intel Xeon 6975P-C, Intel Xeon Platinum 8375C).", "r²SCAN+rVV10 force constants by finite differences in the DFT code, 2 runs (4 atoms): 119 to 142 s each on 8 vCPUs (AMD EPYC, Intel Xeon).", "search for bound states with the learned potential PET-MAD and D3(BJ) (112 atoms): 308 s on 16 vCPUs (AMD EPYC).", "HSE06-D3(BJ) single point, with a search for lower electronic states, 2 runs (108 to 112 atoms): 15 to 17 s each on one H100.", "ωB97M-V single point, with a search for lower electronic states (112 atoms): 38 s on one H100.", "search for low forms with the learned potential PET-MAD and D3(BJ) (108 atoms): 1,801 s on 16 vCPUs (AMD EPYC).", "HSE06-D3(BJ) single point, with a search for lower electronic states (108 atoms): 348 s on 16 vCPUs (Intel Xeon).", "ωB97M-V single point, with a search for lower electronic states (108 atoms): 1,299 s on 16 vCPUs (AMD EPYC).", "r²SCAN+rVV10 relaxation of a molecule in the DFT code, with the learned potential OrbMol-v2 choosing the steps, 2 runs (4 atoms): 14 to 15 s each on 16 vCPUs (AMD EPYC).", "HSE06-D3(BJ) single point of a molecule in the DFT code, with a search for lower electronic states (4 atoms): 11 s on one H200.", "ωB97M-V single point of a molecule in the DFT code, with a search for lower electronic states (4 atoms): 12 s on one H200."]}